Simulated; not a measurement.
{"formula": "LiAg2Br3", "space_group": "Cc", "property": "spin–orbit splittings at the band edges", "method": {"name": "r²SCAN with spin–orbit coupling", "program": "dft", "known_error": "In our tests on 11 semiconductors with no atom heavier than tellurium, r²SCAN's split-off energies were typically 5% under the measured ones (in Carrier and Wei, arXiv:cond-mat/0403409), while its gaps are usually too narrow, and its spin splittings have had only one test against measurement (Sakano et al., arXiv:1205.3005)."}, "notes": ["The bands, and so the gap, were made self-consistent with spin–orbit coupling, with no atom moved.", "Coordinates of k are in the reciprocal axes of the conventional cell.", "The remaining notes are on the crystal's structure and ground state.", "r²SCAN+rVV10 puts Cu's and Ag's filled d levels too high, so such a compound's gap is typically 1 to 2 eV too narrow, and can close."], "structure": {"cell": {"a": 7.302, "b": 12.949, "c": 7.376, "beta": 108.28}, "sites": [["Li", "4a", 0, 0.0838, 0], ["Ag", "4a", 0.0157, 0.2378, 0.5093], ["Ag", "4a", 0.4973, 0.0827, 0.5061], ["Br", "4a", 0.1131, 0.0685, 0.3559], ["Br", "4a", 0.1261, 0.2427, 0.8911], ["Br", "4a", 0.1405, 0.4125, 0.3885]], "relaxed_in": "r²SCAN+rVV10", "starting_structure": "a calculated one from the Alexandria database"}, "values": {"r²SCAN_gap_without_the_coupling_eV": 2.36, "r²SCAN_gap_with_the_coupling_eV": 2.31, "valence_top_at": "near k = (0, 0.08, 0)", "conduction_bottom_at": "Γ", "valence_split_off_energy_eV": 0.14, "valence_spin_splitting_meV": 15, "valence_spin_splitting_coefficient_α_eV_Å": 0.2, "conduction_spin_splitting_meV": 0, "conduction_spin_splitting_coefficient_α_eV_Å": "under 0.05"}, "ground_state": {"method": "r²SCAN+rVV10", "program": "dft", "energy_above_hull_meV_per_atom": 56, "magnetic_order": "none"}, "notes_on_the_results": {"notes": ["Without the coupling, the valence edge at Γ has three levels within 108 meV. With it, the second pair of levels there lies 73 meV lower than the first, and the third 196 meV lower. That fits one threefold level which the crystal field has split, with a split-off energy of 141 meV, though the levels' orbitals weren't examined.", "Without the coupling, the conduction edge isn't a threefold level that lies clear of the other bands, so it gets no split-off energy.", "Spins at the valence edge: the band's two branches lie 15 meV apart. The edge lies 0.040 Å⁻¹ from Γ, where time reversal makes them meet, and 3.7 meV higher than the band there. Near Γ they part by 2αk, with a linear coefficient α of 0.20 eV Å along [0 1 0], 0.16 roughly along [1 0 2], and next to nothing at right angles to both. The spins turn the opposite way to k as k goes round the point, in Dresselhaus's pattern. Their component along any one axis makes up at most 51% of their squared length, with each direction of k weighted by its splitting squared. Rashba's pattern makes up 4% of the spins' squared length, with the same weights.", "Spins at the conduction edge: the band's two branches lie within 1 meV of each other. Near Γ they have no splitting that is linear in k, or one with a coefficient under 0.05 eV Å. The fit gives about 0.011, which is too small to be resolved here."]}, "run_times": {"this_property": ["r²SCAN single point, 2 runs (12 atoms): 15 s (30 k-points) and 38 s (5×5×5 k-mesh) on 4 vCPUs (Intel Xeon).", "r²SCAN single point with band energies (12 atoms, 30 k-points, bands at 78 k-points): 8 s on 16 vCPUs (AMD EPYC).", "r²SCAN single point with band energies (12 atoms, 30 k-points, bands at 5 k-points): 16 s on 4 vCPUs (Intel Xeon).", "r²SCAN+SOC single point with band energies (12 atoms, 30 k-points, with a search for the band edges over many further k-points): 27 s on 16 vCPUs (AMD EPYC).", "Together these used 14 vCPU-minutes."]}}